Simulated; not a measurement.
{"series": "Guests in place of Si at 0.0 and 4.4 Å in tetragonal WSi₂(112)", "what_changes": "the guest", "about": "These values are gathered from the members' own records, and the series may have further members that aren't given here. A pair of members is compared in the methods that have both. The methods disagree on it if two put it in opposite orders, each by more than any stated margin, and it's otherwise too close to tell if one is within that margin. Signs are counted likewise. A percentage is null where the mean size is within the margin. Agreement between methods doesn't show that they're right.", "quantities": [{"quantity": "the formation energy at the inner site, in eV", "methods_and_checks": ["Plane-wave PAW DFT in VASP 6.6.1, with its usual datasets at 450 eV. rev-vdW-DF2 made the structures, from the proposals of the learned potential PET-MAD. RPBE, BEEF-vdW and r²SCAN+rVV10 are single points on those, with all lengths scaled to each one's own lattice. The face is an ideal one, in a small cell with no other defect, and energies are electronic unless they say otherwise. The outer site is that element's outermost, and the inner one the deepest that was calculated on the same sublattice, each with its depth under the face's outermost atoms. B, C, N, O, P, S, the halogens, Ga, As, In and Sb are counted from their hydrides less H2, H from H2, Mn from its free atom, and the rest from their solids. Our check against measurements, mostly quoted ones, had only lone atoms in pure metals, with no halogen and only two on a lattice site. It added the interstitials' zero-point energies. For the deepest H's energy against the enthalpy of solution in the bulk, in 14 cases (H), rev-vdW-DF2 was off by a mean 0.11 eV (24% of their mean size), and by 21% in the changes between them, which met our mark. The first figure is 42% in RPBE, 52% in BEEF-vdW and 23% in r²SCAN+rVV10. For the face's state against the deepest, beside the enthalpy of segregation, in 15 cases (C, S, Si and H), rev-vdW-DF2 was off by a mean 0.29 eV (23% of their mean size), and by 56% in the changes between them, which missed our mark. The first figure is 25% in RPBE, 25% in BEEF-vdW and 30% in r²SCAN+rVV10. Those on a lattice site were off by 0.70 eV (50%) and 0.75 eV (79%), against measurements that we had marked beforehand as weak."], "members": [{"member": "H", "note": "At 0.0 Å the guest lies 1.3 Å off the site, at the side of the vacancy, whose own cost these energies include. At 4.4 Å the guest lies 0.9 Å off the site, at the side of the vacancy, whose own cost these energies include. The state at 0.5 Å has a whole plane of the film shifted sideways by 0.3 Å, so its energy may depend on the slab's size.", "rev-vdW-DF2": 2.21, "RPBE": 2.26, "BEEF-vdW": 2.45, "r²SCAN+rVV10": 2.24}, {"member": "B", "note": "At 0.0 Å the guest lies 1.5 Å off the site, beside or over the vacancy, rather than in it."}, {"member": "C", "note": "At 0.0 Å the guest lies 1.8 Å off the site, beside or over the vacancy, rather than in it.", "rev-vdW-DF2": 4.42, "RPBE": 4.85, "BEEF-vdW": 4.64, "r²SCAN+rVV10": 4.89}, {"member": "N", "note": "At 0.0 Å the guest lies 2.1 Å off the site, beside or over the vacancy, rather than in it. At 4.4 Å the guest lies 2.1 Å off the site, beside or over the vacancy, rather than in it. The state at 2.5 Å isn't the lowest that was found. A structure with one of the film's atoms moved by over 1.5 Å lies 0.76 eV lower, in rev-vdW-DF2 on the structures' mesh, and such structures weren't sought for themselves.", "rev-vdW-DF2": 3.92, "RPBE": 4.4, "BEEF-vdW": 4.23, "r²SCAN+rVV10": 4.3}, {"member": "O", "note": "At 0.0 Å the guest lies 1.9 Å off the site, beside or over the vacancy, rather than in it. At 4.4 Å the guest lies 1.7 Å off the site, beside or over the vacancy, rather than in it. The state at 2.5 Å isn't the lowest that was found. A structure with one of the film's atoms moved by over 1.5 Å lies 2.66 eV lower, in rev-vdW-DF2 on the structures' mesh, and such structures weren't sought for themselves.", "rev-vdW-DF2": 3.31, "RPBE": 3.78, "BEEF-vdW": 3.58, "r²SCAN+rVV10": 3.55}, {"member": "F", "note": "At 0.0 Å the guest lies 2.3 Å off the site, beside or over the vacancy, rather than in it. The state at 0.5 Å has a whole plane of the film shifted sideways by 0.3 Å, so its energy may depend on the slab's size. The state at 0.5 Å isn't the lowest that was found. A structure with the guest over 2.4 Å from the site lies 0.25 eV lower, in rev-vdW-DF2 on the structures' mesh, and such structures weren't sought for themselves. The state at 2.5 Å isn't the lowest that was found. A structure with the guest over 2.4 Å from the site lies 2.68 eV lower, in rev-vdW-DF2 on the structures' mesh, and such structures weren't sought for themselves.", "rev-vdW-DF2": 3.33, "RPBE": 3.75, "BEEF-vdW": 3.55, "r²SCAN+rVV10": 3.48}, {"member": "Mg", "rev-vdW-DF2": 1.42, "RPBE": 1.51, "BEEF-vdW": 1.53, "r²SCAN+rVV10": 1.47}, {"member": "Al"}, {"member": "P", "BEEF-vdW": -0.08, "r²SCAN+rVV10": -0.06}, {"member": "S", "note": "At 0.0 Å the guest lies 1.6 Å off the site, beside or over the vacancy, rather than in it. The state at 0.5 Å isn't the lowest that was found. A structure with one of the film's atoms moved by over 1.5 Å lies 0.15 eV lower, in rev-vdW-DF2 on the structures' mesh, and such structures weren't sought for themselves."}, {"member": "Cl", "note": "At 0.0 Å the guest lies 1.5 Å off the site, beside or over the vacancy, rather than in it. The state at 0.0 Å isn't the lowest that was found. A structure with the guest over 2.4 Å from the site lies 0.17 eV lower, in rev-vdW-DF2 on the structures' mesh, and such structures weren't sought for themselves. The state at 0.5 Å has a whole plane of the film shifted sideways by 0.3 Å, so its energy may depend on the slab's size. The state at 0.5 Å isn't the lowest that was found. A structure with the guest over 2.4 Å from the site lies 0.04 eV lower, in rev-vdW-DF2 on the structures' mesh, and such structures weren't sought for themselves. The state at 2.5 Å isn't the lowest that was found. A structure with one of the film's atoms moved by over 1.5 Å lies 2.01 eV lower, in rev-vdW-DF2 on the structures' mesh, and such structures weren't sought for themselves.", "rev-vdW-DF2": 3.75, "RPBE": 4.55, "BEEF-vdW": 4.28, "r²SCAN+rVV10": 4.28}, {"member": "Sc"}, {"member": "Ti"}, {"member": "Ni", "note": "The state at 0.0 Å isn't the lowest that was found. A structure with the guest over 2.4 Å from the site lies 0.69 eV lower, in rev-vdW-DF2 on the structures' mesh, and such structures weren't sought for themselves. The state at 2.5 Å isn't the lowest that was found. A structure with one of the film's atoms moved by over 1.5 Å lies 0.07 eV lower, in rev-vdW-DF2 on the structures' mesh, and such structures weren't sought for themselves.", "rev-vdW-DF2": 1.41, "RPBE": 1.39, "BEEF-vdW": 1.43, "r²SCAN+rVV10": 1.57}, {"member": "Cu", "rev-vdW-DF2": 1.53, "RPBE": 1.55, "r²SCAN+rVV10": 1.61}, {"member": "Ga"}, {"member": "Ge"}, {"member": "As", "rev-vdW-DF2": -0.1}, {"member": "Br", "note": "At 0.0 Å the guest lies 1.6 Å off the site, beside or over the vacancy, rather than in it. The state at 2.5 Å isn't the lowest that was found. A structure with one of the film's atoms moved by over 1.5 Å lies 0.05 eV lower, in rev-vdW-DF2 on the structures' mesh, and such structures weren't sought for themselves.", "rev-vdW-DF2": 3.86, "RPBE": 4.68, "BEEF-vdW": 4.42, "r²SCAN+rVV10": 4.44}, {"member": "Zr", "note": "The state at 2.5 Å isn't the lowest that was found. A structure with one of the film's atoms moved by over 1.5 Å lies 0.04 eV lower, in rev-vdW-DF2 on the structures' mesh, and such structures weren't sought for themselves.", "rev-vdW-DF2": 1.31, "RPBE": 1.41, "BEEF-vdW": 1.46, "r²SCAN+rVV10": 1.51}, {"member": "Mo", "rev-vdW-DF2": 2.05, "RPBE": 2.0, "BEEF-vdW": 2.07, "r²SCAN+rVV10": 2.26}, {"member": "Ru", "note": "At 0.0 Å the guest lies 1.0 Å off the site, beside or over the vacancy, rather than in it. At 4.4 Å the guest lies 1.1 Å off the site, beside or over the vacancy, rather than in it.", "rev-vdW-DF2": 2.4, "RPBE": 2.29, "BEEF-vdW": 2.39, "r²SCAN+rVV10": 2.58}, {"member": "Pd", "note": "The state at 0.0 Å isn't the lowest that was found. A structure with the guest over 2.4 Å from the site lies 0.54 eV lower, in rev-vdW-DF2 on the structures' mesh, and such structures weren't sought for themselves.", "rev-vdW-DF2": 1.93, "RPBE": 1.97, "BEEF-vdW": 2.11, "r²SCAN+rVV10": 2.2}, {"member": "Ag", "rev-vdW-DF2": 2.86, "RPBE": 3.0, "BEEF-vdW": 3.16, "r²SCAN+rVV10": 3.16}, {"member": "In", "note": "The state at 2.5 Å isn't the lowest that was found. A structure with one of the film's atoms moved by over 1.5 Å lies 1.74 eV lower, in rev-vdW-DF2 on the structures' mesh, and such structures weren't sought for themselves."}, {"member": "Sn", "rev-vdW-DF2": 2.0, "RPBE": 2.18, "BEEF-vdW": 2.22, "r²SCAN+rVV10": 2.11}, {"member": "Sb", "note": "The state at 2.5 Å isn't the lowest that was found. A structure with one of the film's atoms moved by over 1.5 Å lies 0.04 eV lower, in rev-vdW-DF2 on the structures' mesh, and such structures weren't sought for themselves."}, {"member": "I", "note": "At 0.0 Å the guest lies 1.8 Å off the site, beside or over the vacancy, rather than in it.", "rev-vdW-DF2": 4.02, "RPBE": 4.83, "BEEF-vdW": 4.5, "r²SCAN+rVV10": 4.57}, {"member": "Hf", "rev-vdW-DF2": 1.17, "RPBE": 1.28, "BEEF-vdW": 1.31, "r²SCAN+rVV10": 1.28}, {"member": "Ta", "rev-vdW-DF2": 1.52, "RPBE": 1.51, "BEEF-vdW": 1.57, "r²SCAN+rVV10": 1.63}, {"member": "W", "rev-vdW-DF2": 2.3, "RPBE": 2.26, "BEEF-vdW": 2.33, "r²SCAN+rVV10": 2.53}, {"member": "Ir", "note": "At 0.0 Å the guest lies 1.0 Å off the site, beside or over the vacancy, rather than in it. The state at 0.0 Å isn't the lowest that was found. A structure with the guest over 2.4 Å from the site lies 1.10 eV lower, in rev-vdW-DF2 on the structures' mesh, and such structures weren't sought for themselves.", "rev-vdW-DF2": 2.29, "RPBE": 2.22, "BEEF-vdW": 2.3, "r²SCAN+rVV10": 2.55}, {"member": "Pt", "note": "The state at 0.0 Å isn't the lowest that was found. A structure with the guest over 2.4 Å from the site lies 0.80 eV lower, in rev-vdW-DF2 on the structures' mesh, and such structures weren't sought for themselves. The state at 2.5 Å isn't the lowest that was found. A structure with one of the film's atoms moved by over 1.5 Å lies 1.48 eV lower, in rev-vdW-DF2 on the structures' mesh, and such structures weren't sought for themselves.", "rev-vdW-DF2": 1.87, "RPBE": 1.85, "BEEF-vdW": 2.0, "r²SCAN+rVV10": 2.12}]}, {"quantity": "the energy at the outer site over that at the inner, in eV", "methods_and_checks": ["Plane-wave PAW DFT in VASP 6.6.1, with its usual datasets at 450 eV. rev-vdW-DF2 made the structures, from the proposals of the learned potential PET-MAD. RPBE, BEEF-vdW and r²SCAN+rVV10 are single points on those, with all lengths scaled to each one's own lattice. The face is an ideal one, in a small cell with no other defect, and energies are electronic unless they say otherwise. The outer site is that element's outermost, and the inner one the deepest that was calculated on the same sublattice, each with its depth under the face's outermost atoms. B, C, N, O, P, S, the halogens, Ga, As, In and Sb are counted from their hydrides less H2, H from H2, Mn from its free atom, and the rest from their solids. Our check against measurements, mostly quoted ones, had only lone atoms in pure metals, with no halogen and only two on a lattice site. It added the interstitials' zero-point energies. For the deepest H's energy against the enthalpy of solution in the bulk, in 14 cases (H), rev-vdW-DF2 was off by a mean 0.11 eV (24% of their mean size), and by 21% in the changes between them, which met our mark. The first figure is 42% in RPBE, 52% in BEEF-vdW and 23% in r²SCAN+rVV10. For the face's state against the deepest, beside the enthalpy of segregation, in 15 cases (C, S, Si and H), rev-vdW-DF2 was off by a mean 0.29 eV (23% of their mean size), and by 56% in the changes between them, which missed our mark. The first figure is 25% in RPBE, 25% in BEEF-vdW and 30% in r²SCAN+rVV10. Those on a lattice site were off by 0.70 eV (50%) and 0.75 eV (79%), against measurements that we had marked beforehand as weak."], "members": [{"member": "H", "note": "At 0.0 Å the guest lies 1.3 Å off the site, at the side of the vacancy, whose own cost these energies include. At 4.4 Å the guest lies 0.9 Å off the site, at the side of the vacancy, whose own cost these energies include. The state at 0.5 Å has a whole plane of the film shifted sideways by 0.3 Å, so its energy may depend on the slab's size.", "rev-vdW-DF2": -1.83, "RPBE": -1.8, "BEEF-vdW": -1.96, "r²SCAN+rVV10": -1.85}, {"member": "B", "note": "At 0.0 Å the guest lies 1.5 Å off the site, beside or over the vacancy, rather than in it.", "rev-vdW-DF2": -0.97, "RPBE": -1.04, "BEEF-vdW": -1.1, "r²SCAN+rVV10": -1.18}, {"member": "C", "note": "At 0.0 Å the guest lies 1.8 Å off the site, beside or over the vacancy, rather than in it.", "rev-vdW-DF2": -1.61, "RPBE": -1.68, "BEEF-vdW": -1.79, "r²SCAN+rVV10": -1.95}, {"member": "N", "note": "At 0.0 Å the guest lies 2.1 Å off the site, beside or over the vacancy, rather than in it. At 4.4 Å the guest lies 2.1 Å off the site, beside or over the vacancy, rather than in it. The state at 2.5 Å isn't the lowest that was found. A structure with one of the film's atoms moved by over 1.5 Å lies 0.76 eV lower, in rev-vdW-DF2 on the structures' mesh, and such structures weren't sought for themselves.", "rev-vdW-DF2": -2.67, "RPBE": -2.82, "BEEF-vdW": -2.9, "r²SCAN+rVV10": -2.88}, {"member": "O", "note": "At 0.0 Å the guest lies 1.9 Å off the site, beside or over the vacancy, rather than in it. At 4.4 Å the guest lies 1.7 Å off the site, beside or over the vacancy, rather than in it. The state at 2.5 Å isn't the lowest that was found. A structure with one of the film's atoms moved by over 1.5 Å lies 2.66 eV lower, in rev-vdW-DF2 on the structures' mesh, and such structures weren't sought for themselves.", "rev-vdW-DF2": -3.37, "RPBE": -3.61, "BEEF-vdW": -3.64, "r²SCAN+rVV10": -3.6}, {"member": "F", "note": "At 0.0 Å the guest lies 2.3 Å off the site, beside or over the vacancy, rather than in it. The state at 0.5 Å has a whole plane of the film shifted sideways by 0.3 Å, so its energy may depend on the slab's size. The state at 0.5 Å isn't the lowest that was found. A structure with the guest over 2.4 Å from the site lies 0.25 eV lower, in rev-vdW-DF2 on the structures' mesh, and such structures weren't sought for themselves. The state at 2.5 Å isn't the lowest that was found. A structure with the guest over 2.4 Å from the site lies 2.68 eV lower, in rev-vdW-DF2 on the structures' mesh, and such structures weren't sought for themselves.", "rev-vdW-DF2": -3.54, "RPBE": -3.8, "BEEF-vdW": -3.79, "r²SCAN+rVV10": -3.81}, {"member": "Mg", "rev-vdW-DF2": -1.88, "RPBE": -1.84, "BEEF-vdW": -1.91, "r²SCAN+rVV10": -1.92}, {"member": "Al", "RPBE": -0.47, "BEEF-vdW": -0.49, "r²SCAN+rVV10": -0.47}, {"member": "P", "rev-vdW-DF2": -0.38, "RPBE": -0.49, "BEEF-vdW": -0.49}, {"member": "S", "note": "At 0.0 Å the guest lies 1.6 Å off the site, beside or over the vacancy, rather than in it. The state at 0.5 Å isn't the lowest that was found. A structure with one of the film's atoms moved by over 1.5 Å lies 0.15 eV lower, in rev-vdW-DF2 on the structures' mesh, and such structures weren't sought for themselves.", "rev-vdW-DF2": -1.5, "RPBE": -1.86, "BEEF-vdW": -1.84, "r²SCAN+rVV10": -1.82}, {"member": "Cl", "note": "At 0.0 Å the guest lies 1.5 Å off the site, beside or over the vacancy, rather than in it. The state at 0.0 Å isn't the lowest that was found. A structure with the guest over 2.4 Å from the site lies 0.17 eV lower, in rev-vdW-DF2 on the structures' mesh, and such structures weren't sought for themselves. The state at 0.5 Å has a whole plane of the film shifted sideways by 0.3 Å, so its energy may depend on the slab's size. The state at 0.5 Å isn't the lowest that was found. A structure with the guest over 2.4 Å from the site lies 0.04 eV lower, in rev-vdW-DF2 on the structures' mesh, and such structures weren't sought for themselves. The state at 2.5 Å isn't the lowest that was found. A structure with one of the film's atoms moved by over 1.5 Å lies 2.01 eV lower, in rev-vdW-DF2 on the structures' mesh, and such structures weren't sought for themselves.", "rev-vdW-DF2": -4.27, "RPBE": -4.61, "BEEF-vdW": -4.68, "r²SCAN+rVV10": -4.71}, {"member": "Sc", "rev-vdW-DF2": -1.99, "RPBE": -2.12, "BEEF-vdW": -2.15, "r²SCAN+rVV10": -2.29}, {"member": "Ti", "RPBE": -0.71, "r²SCAN+rVV10": -0.77}, {"member": "Ni", "note": "The state at 0.0 Å isn't the lowest that was found. A structure with the guest over 2.4 Å from the site lies 0.69 eV lower, in rev-vdW-DF2 on the structures' mesh, and such structures weren't sought for themselves. The state at 2.5 Å isn't the lowest that was found. A structure with one of the film's atoms moved by over 1.5 Å lies 0.07 eV lower, in rev-vdW-DF2 on the structures' mesh, and such structures weren't sought for themselves.", "RPBE": -0.9, "BEEF-vdW": -0.93}, {"member": "Cu", "RPBE": -1.11, "BEEF-vdW": -1.15, "r²SCAN+rVV10": -0.95}, {"member": "Ga", "rev-vdW-DF2": -0.98, "RPBE": -1.05, "BEEF-vdW": -1.11, "r²SCAN+rVV10": -0.91}, {"member": "Ge", "rev-vdW-DF2": -0.88, "RPBE": -0.95, "BEEF-vdW": -1.04, "r²SCAN+rVV10": -0.82}, {"member": "As", "RPBE": -1.39, "BEEF-vdW": -1.43, "r²SCAN+rVV10": -1.42}, {"member": "Br", "note": "At 0.0 Å the guest lies 1.6 Å off the site, beside or over the vacancy, rather than in it. The state at 2.5 Å isn't the lowest that was found. A structure with one of the film's atoms moved by over 1.5 Å lies 0.05 eV lower, in rev-vdW-DF2 on the structures' mesh, and such structures weren't sought for themselves.", "rev-vdW-DF2": -4.59, "RPBE": -4.9, "BEEF-vdW": -5.01, "r²SCAN+rVV10": -5.07}, {"member": "Zr", "note": "The state at 2.5 Å isn't the lowest that was found. A structure with one of the film's atoms moved by over 1.5 Å lies 0.04 eV lower, in rev-vdW-DF2 on the structures' mesh, and such structures weren't sought for themselves.", "rev-vdW-DF2": -1.63, "RPBE": -1.75, "BEEF-vdW": -1.83, "r²SCAN+rVV10": -1.98}, {"member": "Mo", "RPBE": -0.22, "r²SCAN+rVV10": -0.28}, {"member": "Ru", "note": "At 0.0 Å the guest lies 1.0 Å off the site, beside or over the vacancy, rather than in it. At 4.4 Å the guest lies 1.1 Å off the site, beside or over the vacancy, rather than in it.", "rev-vdW-DF2": -1.11, "RPBE": -1.21, "BEEF-vdW": -1.29, "r²SCAN+rVV10": -1.35}, {"member": "Pd", "note": "The state at 0.0 Å isn't the lowest that was found. A structure with the guest over 2.4 Å from the site lies 0.54 eV lower, in rev-vdW-DF2 on the structures' mesh, and such structures weren't sought for themselves.", "rev-vdW-DF2": -1.74, "RPBE": -2.0, "BEEF-vdW": -2.09, "r²SCAN+rVV10": -1.94}, {"member": "Ag", "rev-vdW-DF2": -2.3, "RPBE": -2.59, "BEEF-vdW": -2.7, "r²SCAN+rVV10": -2.47}, {"member": "In", "note": "The state at 2.5 Å isn't the lowest that was found. A structure with one of the film's atoms moved by over 1.5 Å lies 1.74 eV lower, in rev-vdW-DF2 on the structures' mesh, and such structures weren't sought for themselves.", "rev-vdW-DF2": -2.51, "RPBE": -2.65, "BEEF-vdW": -2.78, "r²SCAN+rVV10": -2.54}, {"member": "Sn", "rev-vdW-DF2": -2.55, "RPBE": -2.65, "BEEF-vdW": -2.79, "r²SCAN+rVV10": -2.59}, {"member": "Sb", "note": "The state at 2.5 Å isn't the lowest that was found. A structure with one of the film's atoms moved by over 1.5 Å lies 0.04 eV lower, in rev-vdW-DF2 on the structures' mesh, and such structures weren't sought for themselves.", "rev-vdW-DF2": -2.75, "RPBE": -2.83, "BEEF-vdW": -2.91, "r²SCAN+rVV10": -2.94}, {"member": "I", "note": "At 0.0 Å the guest lies 1.8 Å off the site, beside or over the vacancy, rather than in it.", "rev-vdW-DF2": -4.92, "RPBE": -5.14, "BEEF-vdW": -5.23, "r²SCAN+rVV10": -5.35}, {"member": "Hf", "rev-vdW-DF2": -1.25, "RPBE": -1.37, "BEEF-vdW": -1.41, "r²SCAN+rVV10": -1.44}, {"member": "Ta", "rev-vdW-DF2": -0.16, "BEEF-vdW": -0.27}, {"member": "W", "RPBE": 0.16, "r²SCAN+rVV10": 0.15}, {"member": "Ir", "note": "At 0.0 Å the guest lies 1.0 Å off the site, beside or over the vacancy, rather than in it. The state at 0.0 Å isn't the lowest that was found. A structure with the guest over 2.4 Å from the site lies 1.10 eV lower, in rev-vdW-DF2 on the structures' mesh, and such structures weren't sought for themselves.", "rev-vdW-DF2": -1.23, "RPBE": -1.36, "BEEF-vdW": -1.4, "r²SCAN+rVV10": -1.54}, {"member": "Pt", "note": "The state at 0.0 Å isn't the lowest that was found. A structure with the guest over 2.4 Å from the site lies 0.80 eV lower, in rev-vdW-DF2 on the structures' mesh, and such structures weren't sought for themselves. The state at 2.5 Å isn't the lowest that was found. A structure with one of the film's atoms moved by over 1.5 Å lies 1.48 eV lower, in rev-vdW-DF2 on the structures' mesh, and such structures weren't sought for themselves.", "rev-vdW-DF2": -1.51, "RPBE": -1.73, "BEEF-vdW": -1.83, "r²SCAN+rVV10": -1.77}]}]}